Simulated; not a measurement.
{"material": "AlN with Ca on 16.7% of the cation sites and Zr on 16.7% of the cation sites, as a (0001) film at 0% biaxial strain", "series": ["AlN with 8 X on cation sites and 8 Zr on cation sites, in a cell of 48 formula units, as a film at 0% strain: the element X changes", "AlN with 8 Ca on cation sites and 8 X on cation sites, in a cell of 48 formula units, as a film at 0% strain: the element X changes", "AlN with n Ca on cation sites and n Zr on cation sites, in a cell of 48 formula units, as a film at 0% strain: the number n changes", "AlN with 8 Ca on cation sites and 8 Zr on cation sites, in a cell of 48 formula units, as a film: the strain changes"], "method": "Plane-wave PAW DFT in our DFT code, with static nuclei, in a neutral periodic cell of 48 formula units, Al32Ca8Zr8N48. Structures were searched with the learned potential PET-MAD, which also proposed the steps, and relaxed on r²SCAN+rVV10's forces at the k-point (¼, ¼, ¼). Values in r²SCAN, PBEsol and LDA are each relaxed again in that functional, on its own lattice, and HSE06's are single points on the r²SCAN+rVV10 structures. Energies, gaps and charges are taken on four k-points that include Γ, after a search for lower electronic states, which also tries spin in the main method, and in the others if the gap is narrow. A gap is between the last filled and the first empty level there, a defect's included. The smooth cutoff is centred at 570 eV, or 510 eV in HSE06. The film is a bulk cell with no surfaces, whose plane is held at this strain from the same composition's stress-free wurtzite phase (positive is tensile). Its height is free. The cations are in one fixed quasi-random arrangement. Coordinations are Hoppe's effective ones, with their weighted bond lengths. The layered structure is the wurtzite's own cell, relaxed with each column's mean buckling held at zero, so it needn't be a minimum. Two cells' levels are lined up by the mean electrostatic potential at their N atoms. There is no vibrational, surface or interface energy.", "known_errors": ["The checks against measurements give mean differences, for r²SCAN+rVV10 unless another method is named. Our marks were set beforehand. A value's is in brackets, and changes between compositions or stresses have to be within 50% of their size, with 80% going the right way.", "The lattice constant a, against AlScN and GaScN films: 0.8% off on 13 values (mark 1%); the changes are 31% off; 9 of 9 go the right way. This met our marks.", "The ratio c/a, against AlScN, AlBN, GaScN and ZnMgO films: 0.9% off on 20 values (mark 1.5%); the changes are 33% off; 12 of 12 go the right way. This met our marks.", "The HSE06 gap, against AlScN, AlBN, AlYN and ZnMgO films: 12% off on 13 values (mark 10%); the changes are 39% off; 7 of 8 go the right way. This missed our marks.", "The dopant's share past which rock salt is lower than wurtzite, against where it first appears in films: 33% off on 4 values (mark 25%). This missed our marks. It's 49% against 35 to 40% in AlScN, 37% against 58% in ZnMgO, and 19% against 30% in AlCrN.", "Other dopants weren't checked, nor the effects of vacancies or strain.", "VASP's r²SCAN+rVV10 differs by 1% on 7 energies (of 339 meV per formula unit on average).", "In undoped crystals, on 33 energies (of 350 meV per formula unit on average), the differences from the RPA are 3% for r²SCAN+rVV10, 5% for r²SCAN, 9% for PBEsol, 6% for LDA and 4% for HSE06.", "A doped cell's stress-free phases are searched twice, the second time harder. So a lower form may remain.", "Another quasi-random arrangement of the dopants changed 36 energies between phases by 5% on average, and 27 meV per formula unit at most."], "energy_over_the_wurtzite_phase_meV_per_formula_unit": {"layered hexagonal (held flat)": {"r²SCAN+rVV10": 307.5, "r²SCAN": 315.4, "PBEsol": 264.2, "LDA": 261.2, "HSE06": 305.8, "methods_agree_on_the_sign": "yes"}}, "lowest_of_these": {"r²SCAN+rVV10": "wurtzite", "r²SCAN": "wurtzite", "PBEsol": "wurtzite", "LDA": "wurtzite", "HSE06": "wurtzite"}, "changes": {"from": "AlN with Ca on 16.7% of the cation sites and Zr on 16.7% of the cation sites, stress-free", "the layered hexagonal (held flat) phase's energy over the wurtzite phase's, in meV per formula unit": {"r²SCAN+rVV10": 145.0, "r²SCAN": 142.1, "PBEsol": 143.6, "LDA": 147.8, "HSE06": 144.9, "methods_agree_on_the_sign": "yes"}, "the wurtzite phase's gap, in eV": {"r²SCAN+rVV10": 0.0, "r²SCAN": 0.0, "PBEsol": 0.0, "LDA": 0.0, "HSE06": 0.0, "methods_agree_on_the_sign": "too close to tell"}, "the wurtzite phase's last filled and first empty levels, in eV": {"HSE06": [0.0, 0.0]}}, "phases": {"wurtzite": {"search": "PET-MAD relaxed 17 starts, of which 17 kept this phase, and r²SCAN+rVV10 refined 1.", "r²SCAN+rVV10": {"a_A": 3.306, "c_A": 5.147, "c_over_a": 1.557, "mean_u": 0.3902, "least_and_most_buckling_of_a_column_A": [0.2, 0.75], "volume_per_cation_site_A3": 24.35, "by_element": {"Al": {"coordination": 3.9, "bond_A": 1.911, "bader_charge_e": 2.48}, "Ca": {"coordination": 4.0, "bond_A": 2.281, "bader_charge_e": 1.43}, "Zr": {"coordination": 4.0, "bond_A": 2.067, "bader_charge_e": 2.27}, "N": {"coordination": 3.5, "bond_A": 1.948, "bader_charge_e": -2.27}}, "mean_stress_in_the_plane_GPa": 0.0}, "r²SCAN": {"a_A": 3.31, "c_A": 5.161}, "PBEsol": {"a_A": 3.31, "c_A": 5.136}, "LDA": {"a_A": 3.285, "c_A": 5.085}, "gap_eV": {"r²SCAN+rVV10": 1.91, "r²SCAN": 1.93, "PBEsol": 1.58, "LDA": 1.53, "HSE06": 2.67}}, "layered hexagonal (held flat)": {"r²SCAN+rVV10": {"a_A": 3.306, "c_A": 4.676, "c_over_a": 1.414, "mean_u": 0.5, "least_and_most_buckling_of_a_column_A": [0.0, 0.0], "volume_per_cation_site_A3": 22.12, "by_element": {"Al": {"coordination": 3.4, "bond_A": 1.857, "bader_charge_e": 2.5}, "Ca": {"coordination": 4.4, "bond_A": 2.213, "bader_charge_e": 1.38}, "Zr": {"coordination": 4.2, "bond_A": 2.059, "bader_charge_e": 2.28}, "N": {"coordination": 3.2, "bond_A": 1.904, "bader_charge_e": -2.28}}, "mean_stress_in_the_plane_GPa": -21.7}, "r²SCAN": {"a_A": 3.31, "c_A": 4.706}, "PBEsol": {"a_A": 3.31, "c_A": 4.623}, "LDA": {"a_A": 3.285, "c_A": 4.568}, "gap_eV": {"r²SCAN+rVV10": 1.05, "r²SCAN": 1.09, "PBEsol": 0.94, "LDA": 0.88, "HSE06": 1.71}, "last_filled_and_first_empty_levels'_shifts_from_the_wurtzite_phase_eV": {"HSE06": [0.4, -0.55]}}}, "r²SCAN+rVV10_structure_of_the_wurtzite_phase": {"cell_A": [[9.917, 0.0, 0.0], [0.0, 11.451, 0.0], [0.0, 0.0, 10.293]], "fractional_positions": {"Al": "0.9980 0.0125 0.9971; 0.1666 0.2415 0.0025; 0.0013 0.1559 0.2485; 0.9934 0.0090 0.5038; 0.1513 0.2581 0.5033; 0.9952 0.1718 0.7491; 0.1585 0.4136 0.7443; 0.9872 0.6737 0.2646; 0.1591 0.9308 0.2587; 0.9887 0.4979 0.5174; 0.9876 0.6699 0.7426; 0.1573 0.9199 0.7498; 0.3286 0.1654 0.2620; 0.5084 0.4058 0.2608; 0.5115 0.2497 0.4975; 0.3360 0.4961 0.0175; 0.5053 0.7383 0.9977; 0.5141 0.9238 0.2645; 0.5204 0.7523 0.5040; 0.5124 0.9015 0.7442; 0.8342 0.2440 0.9906; 0.6717 0.1567 0.2608; 0.6762 0.9972 0.5041; 0.8337 0.2443 0.5059; 0.6726 0.1645 0.7390; 0.8300 0.4110 0.7454; 0.6574 0.4934 0.9976; 0.8365 0.9243 0.2633; 0.6785 0.4997 0.5082; 0.8283 0.7562 0.5115; 0.6742 0.6639 0.7474; 0.8421 0.9280 0.7450", "Ca": "0.1607 0.4052 0.2388; 0.3443 0.9914 0.9941; 0.3432 0.0029 0.4905; 0.3278 0.1586 0.7303; 0.5068 0.4156 0.7452; 0.3386 0.6845 0.7587; 0.6686 0.0024 0.9903; 0.8155 0.7657 0.9822", "Zr": "0.9931 0.4976 0.9803; 0.1486 0.7588 0.0080; 0.1561 0.7565 0.4973; 0.5021 0.2521 0.0064; 0.3403 0.6738 0.2366; 0.3293 0.4907 0.4934; 0.8328 0.4066 0.2503; 0.6757 0.6671 0.2490", "N": "0.9964 0.9990 0.1903; 0.1638 0.2168 0.1843; 0.9943 0.1690 0.4367; 0.1404 0.4212 0.4563; 0.0046 0.0122 0.6863; 0.1349 0.2633 0.6850; 0.0015 0.1758 0.9386; 0.1768 0.4120 0.9574; 0.9764 0.5237 0.1828; 0.1486 0.7585 0.2172; 0.9801 0.6579 0.4506; 0.1365 0.9219 0.4373; 0.9938 0.5008 0.7093; 0.1333 0.7613 0.6918; 0.0019 0.6639 0.9242; 0.1440 0.9198 0.9370; 0.3388 0.9963 0.2350; 0.5061 0.2429 0.2143; 0.3267 0.2082 0.4429; 0.5248 0.4150 0.4461; 0.3347 0.9559 0.7099; 0.5241 0.2349 0.6722; 0.3299 0.1835 0.9495; 0.4921 0.4248 0.9685; 0.3586 0.4973 0.2106; 0.5134 0.7654 0.1872; 0.3478 0.6762 0.4453; 0.5360 0.9020 0.4411; 0.3066 0.4955 0.6839; 0.5344 0.7480 0.6780; 0.3291 0.6623 0.9997; 0.5142 0.8769 0.9221; 0.6735 0.0005 0.2150; 0.8353 0.2347 0.1828; 0.6760 0.1639 0.4431; 0.8351 0.4117 0.4519; 0.6741 0.9998 0.6911; 0.8347 0.2500 0.6898; 0.6742 0.1883 0.9223; 0.8158 0.4079 0.9398; 0.6609 0.4878 0.1887; 0.8411 0.7636 0.2124; 0.6764 0.6611 0.4470; 0.8395 0.9181 0.4521; 0.6983 0.5113 0.6844; 0.8324 0.7561 0.6987; 0.6429 0.6420 0.9349; 0.8597 0.9412 0.9198"}}, "run_times": ["one phase's search with PET-MAD, and its r²SCAN+rVV10 relaxations in our DFT code, 2 runs (96 atoms): 194 to 240 s each on 8 vCPUs (AMD EPYC).", "one phase's r²SCAN+rVV10 relaxations in our DFT code as a clamped film, with starts and steps from PET-MAD (96 atoms): 273 s on 8 vCPUs (Intel Xeon).", "one route's r²SCAN+rVV10 relaxations and elastic bands in our DFT code, with starts and steps from PET-MAD (96 atoms): 1,256 s on 8 vCPUs (AMD EPYC 9755).", "r²SCAN+rVV10 single points in our DFT code, with a search for lower electronic states and Bader charges (96 atoms): 589 s on 8 vCPUs (AMD EPYC 9755).", "the phases, bands and saddle relaxed again in r²SCAN, in our DFT code, with steps from PET-MAD (96 atoms): 433 s on 8 vCPUs (AMD EPYC 9755).", "r²SCAN single points in our DFT code, with a search for lower electronic states (96 atoms): 270 s on 8 vCPUs (AMD EPYC 9755).", "the phases, bands and saddle relaxed again in PBEsol, in our DFT code, with steps from PET-MAD (96 atoms): 556 s on 8 vCPUs (AMD EPYC 9755).", "PBEsol single points in our DFT code, with a search for lower electronic states (96 atoms): 138 s on 8 vCPUs (AMD EPYC 9755).", "the phases, bands and saddle relaxed again in LDA, in our DFT code, with steps from PET-MAD (96 atoms): 649 s on 8 vCPUs (AMD EPYC 9755).", "LDA single points in our DFT code, with a search for lower electronic states (96 atoms): 196 s on 8 vCPUs (AMD EPYC 9755).", "HSE06 single points in our DFT code, with a search for lower electronic states (96 atoms): 55 s on one H100."]}